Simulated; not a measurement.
{"formula": "Ag9In4", "space_group": "P-43m", "property": "optical response and colour of a metal", "method": {"name": "r²SCAN", "program": "dft", "known_error": "In our tests on 21 metals, its reflectance near 633 nm missed the measured one by 4 percentage points in the median, but by 19 to 28 in copper, TiN and AuAl₂, and in an earlier test by 38 in VN."}, "notes": ["The spectrum is that of independent particles, without local fields or spin–orbit coupling. The free electrons' damping isn't calculated, but taken as 0.1 eV. The transitions between bands are smeared by 0.1 eV, and their lifetimes, which would smooth peaks and dips, are left out.", "A reflectance is a flat surface's at normal incidence, and the colour is that of its mirror reflection in daylight. They and ε are means over polarisations. The film is free-standing and has that mean ε, and the sunlight is AM1.5G. The sphere is far smaller than the wavelength, and a value for a range is a mean over photon energy.", "r²SCAN puts the filled d bands of Ag too high, so any transitions from them begin too low, in a true metal by some tenths of an eV.", "The lowest plasmon is taken as the first energy at which ε₁ rises through zero with an ε₂ under 2, or under 5 if that zero is sharp."], "structure": {"cell": {"a": 9.927}, "sites": [["Ag", "4e", 0.1049, 0.1049, 0.1049], ["Ag", "4e", 0.3292, 0.3292, 0.3292], ["Ag", "4e", 0.8256, 0.8256, 0.8256], ["Ag", "6f", 0.3563, 0, 0], ["Ag", "6g", 0.1431, 0.5, 0.5], ["Ag", "12i", 0.1831, 0.1831, 0.5302], ["In", "4e", 0.6213, 0.6213, 0.6213], ["In", "12i", 0.31, 0.31, 0.0344]], "relaxed_in": "r²SCAN", "starting_structure": "a measured one from the Crystallography Open Database"}, "values": {"unscreened_plasma_energy_of_free_electrons_eV": 4.56, "lowest_plasmon_eV": null, "interband_onset_eV": null, "reflectance_percent": {"450 nm": 73, "550 nm": 78, "633 nm": 79, "650 nm": 80}, "permittivity_at_633_nm": {"ε1": -24, "ε2": 19}, "interband_ε2": {"0.5 eV": 90, "0.75 eV": 105, "1 eV": 86, "1.25 eV": 51, "1.5 eV": 38, "2 eV": 18, "3 eV": 7.7, "5 eV": 2.8}, "plasmonic_quality_−ε1/ε2_at_633_nm": 1.3, "colour_CIELAB": {"L*": 91, "a*": 0, "b*": 3, "C*": 3}, "sunlight_absorbed_by_an_opaque_piece_percent": 22, "daylight_through_a_10_nm_film_percent": 21, "absorption_of_a_small_sphere_in_water_um2_per_um3": {"400 to 700 nm": 12, "700 to 1350 nm": 2.2}, "mean_interband_ε2_from_800_to_2500_nm": 75}, "ground_state": {"method": "r²SCAN", "program": "dft", "energy_above_hull_meV_per_atom": 0, "magnetic_order": "none"}, "notes_on_the_results": {"notes": ["The mean ε₁ first rises through zero at 7.87 eV, but with an ε₂ of 2.0 that is too damped to count as a plasmon. With such a loss a zero counts only if its width is under a fifth of its energy, and this one's width is 7.03 eV. The mean ε has no plasmon up to 21 eV.", "The mean ε₂ of the transitions between bands is already over 1 at 0.3 eV, the lowest energy that is looked at, so no onset is given.", "Between 0.5 and 5 eV, a small sphere of it in water absorbs with its most prominent peak at 4.71 eV, where its cross-section for each volume is 161 μm² per μm³ and ε is −2.8 + 2.9i. The sphere's plasmon needs ε₁ near −3.5 and a small ε₂."]}, "run_times": {"this_property": ["r²SCAN single point with independent-particle optics (52 atoms, 54 k-points, 730 bands, k·p interpolation between the k-points): 2.2 min on 16 vCPUs (AMD EPYC)."]}}